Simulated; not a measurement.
{"formula": "HfCu4Si2", "space_group": "P4_2/mnm", "property": "optical response and colour of a metal", "method": {"name": "r²SCAN", "program": "dft", "known_error": "In our tests on 21 metals, its reflectance near 633 nm missed the measured one by 4 percentage points in the median, but by 19 to 28 in copper, TiN and AuAl₂, and in an earlier test by 38 in VN."}, "notes": ["The spectrum is that of independent particles, without local fields or spin–orbit coupling. The free electrons' damping isn't calculated, but taken as 0.1 eV. The transitions between bands are smeared by 0.1 eV, and their lifetimes, which would smooth peaks and dips, are left out.", "A reflectance is a flat surface's at normal incidence, and the colour is that of its mirror reflection in daylight. They and ε are means over polarisations. The film is free-standing and has that mean ε, and the sunlight is AM1.5G. The sphere is far smaller than the wavelength, and a value for a range is a mean over photon energy.", "r²SCAN puts the filled d bands of Cu too high, so any transitions from them begin too low, in a true metal by some tenths of an eV.", "The lowest plasmon is taken as the first energy at which ε₁ rises through zero with an ε₂ under 2, or under 5 if that zero is sharp. The strongest peak of energy loss can lie far higher. Over 8 eV ε₁ often grazes zero, so the plasmon can be many eV wide, and another zero could have counted. Its energy hasn't been tested against measurement."], "structure": {"cell": {"a": 7.002, "c": 3.787}, "sites": [["Hf", "2a", 0, 0, 0], ["Cu", "8i", 0.1559, 0.5939, 0], ["Si", "4f", 0.2858, 0.2858, 0]], "relaxed_in": "r²SCAN", "starting_structure": "a calculated one from the Alexandria database"}, "values": {"unscreened_plasma_energy_of_free_electrons_eV": 4.22, "least_unscreened_plasma_energy_over_polarisations_eV": 4.14, "polarisation_of_plasmon_and_onset": "none, as they are those of the mean ε", "lowest_plasmon_eV": 17.64, "interband_onset_eV": null, "reflectance_percent": {"450 nm": 46, "550 nm": 45, "633 nm": 48, "650 nm": 48}, "permittivity_at_633_nm": {"ε1": 0.96, "ε2": 15}, "interband_ε2": {"0.5 eV": 63, "0.75 eV": 47, "1 eV": 37, "1.25 eV": 30, "1.5 eV": 20, "2 eV": 15, "3 eV": 14, "5 eV": 9.8}, "colour_CIELAB": {"L*": 74, "a*": 1, "b*": 1, "C*": 1}, "sunlight_absorbed_by_an_opaque_piece_percent": 43, "daylight_through_a_10_nm_film_percent": 30, "width_of_hyperbolic_range_eV": 0.0, "absorption_of_a_small_sphere_in_water_um2_per_um3": {"400 to 700 nm": 16, "700 to 1350 nm": 6.1}, "mean_interband_ε2_from_800_to_2500_nm": 38}, "ground_state": {"method": "r²SCAN", "program": "dft", "energy_above_hull_meV_per_atom": 0, "magnetic_order": "none"}, "notes_on_the_results": {"notes": ["The free electrons' plasma energy is 4.22 eV (4.1 across c and 4.4 along c). The mean ε₁ first rises through zero at 1.88 eV, but with an ε₂ of 15 that is too damped to count as a plasmon. The lowest zero that is sharp, or has little loss, is the plasmon at 17.64 eV.", "The mean ε₂ of the transitions between bands is already over 1 at 0.3 eV, the lowest energy that is looked at, so no onset is given. A clear window, in which it stays under 1 just above the plasmon, is looked for only where the plasmon lies under 5 eV.", "At 633 nm, by axis, ε is 1.8 + 14i across c and −0.78 + 17i along c. Depending on the polarisation, it reflects 46% across c and 52% along c, a contrast of 6 points.", "The absorption of a small sphere of it in water has no strong, clear peak between 0.5 and 5 eV, but rises to 52 μm² per μm³ by 5 eV. The sphere's plasmon needs ε₁ near −3.5 and a small ε₂.", "From 3.51 eV to 4.30 eV, ε₁ is negative for one polarisation and positive for another, and that is the widest of several such stretches. But to count as hyperbolic it has to be larger in size than ε₂ in both, and no such range is 0.05 eV wide. Within that stretch it comes nearest at 3.88 eV, where ε is −1.2 + 12i across c and 2.1 + 11i along c."]}, "run_times": {"this_property": ["r²SCAN single point with independent-particle optics (14 atoms, 288 k-points, 72-point k-mesh for the optics, 181 bands, k·p interpolation between the k-points): 1.8 min on 4 vCPUs (AMD EPYC)."]}}